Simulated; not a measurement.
{"formula": "HoCuO3", "space_group": "Pbcm", "property": "Bader charges", "method": {"name": "r²SCAN, with Bader's analysis of the density", "program": "our DFT code", "known_error": "In our tests on ten compounds of lanthanides with 4f in the core, our DFT code's charge on the lanthanide was 0.03 to 0.08 e higher than VASP's, and no other element's differed by more."}, "notes": ["Sites are numbered by element in the order of the structure's list, and are given only where an element's atoms differ by 0.05 e or more.", "A Bader charge is not an oxidation state: in a salt it's usually smaller, and in an alloy it also counts how the atoms share the space.", "Our own script averages the atoms' charges, and gives any maximum of the density on a bond between two like atoms of a non-metal or metalloid to those atoms.", "The remaining notes are on the crystal's structure and ground state.", "Ho is calculated as trivalent, with its 4f electrons held in the core, so their moment and levels are left out. Its PAW file is pslibrary's, regenerated with an added f projector that was set by agreement with VASP.", "In our tests on oxides and fluorides of Cu or Ag that is beyond divalent, the gap in r²SCAN was typically 45 to 65% narrower than HSE06's, which may itself be too wide."], "caution": "The crystal's structure or ground state is in some doubt; see the notes after the results.", "structure": {"cell": {"a": 3.723, "b": 12.121, "c": 5.253}, "sites": [["Ho", "4d", 0.2439, 0.0818, 0.25], ["Cu", "4d", 0.4181, 0.8267, 0.25], ["O", "4c", 0.3391, 0.25, 0], ["O", "8e", 0.2453, 0.581, 0.5105]], "relaxed_in": "r²SCAN", "starting_structure": "a calculated one from the Alexandria database"}, "values": {"mean_charges_e": {"Ho": 2.24, "Cu": 1.26, "O": -1.17}, "charges_of_unlike_sites_e": {"O1": -1.09, "O2": -1.2}, "mean_basin_volumes_Å3": {"Ho": 12.5, "Cu": 10.4, "O": 12.1}}, "ground_state": {"method": "r²SCAN", "program": "our DFT code", "energy_above_hull_meV_per_atom": 9, "magnetic_order_without_4f_moments": "none"}, "notes_on_the_results": {"notes": ["The remaining notes are on the crystal's structure and ground state.", "Learned potentials relaxed some other structures of this formula and put them higher, and DFT didn't calculate them, so one may still be lower."]}, "run_times": {"this_property": ["Our DFT code, r²SCAN single point with Bader charges (20 atoms, 180 k-points): 50 s on 4 vCPUs (Intel Xeon)."]}}